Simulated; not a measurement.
{"formula": "BaZr2F10", "space_group": "C2/c", "property": "relaxed structure and formation energy", "method": {"name": "r²SCAN", "program": "dft", "known_error": "On oxides and halides in our tests, it missed measured formation enthalpies by 0.07 eV per atom and volumes by 1% on average. Its competing phases and elements may have used any of our builds. Put on one zero, their energies agreed within 0.13 meV per atom in nine of ten, but about one magnetic run in fifty ended in another state."}, "notes": ["The hull is built from a list of measured and predicted phases of these elements, in the same method. Most of those were relaxed by a learned potential and then loosely by DFT, which in a few left the potential's cell as it was.", "In our tests the cohesive energies of 22 transition metals missed by 0.4 eV per atom on average, and a compound carries its elements' errors in proportion.", "A label such as F1 counts that element's sites, in the structure's order.", "The formation energy is relative to bcc Ba, ω-Zr (lower in r²SCAN than its usual form) and F₂ molecules.", "Our list of phases has no other structure of this formula, so none was compared.", "The gap of a halide in r²SCAN is typically 25 to 35% too narrow, by our tests."], "structure": {"cell": {"a": 6.074, "b": 15.644, "c": 8.779, "beta": 106.65}, "sites": [["Ba", "4e", 0, 0.0699, 0.25], ["Zr", "8f", 0.1874, 0.3447, 0.0972], ["F", "4e", 0, 0.2988, 0.25], ["F", "4e", 0, 0.7987, 0.25], ["F", "8f", 0.1121, 0.3602, 0.5636], ["F", "8f", 0.1487, 0.2068, 0.0701], ["F", "8f", 0.194, 0.0552, 1.0001], ["F", "8f", 0.2412, 0.4328, 0.2663]], "relaxed_in": "r²SCAN", "before_relaxation": {"source": "a measured one from the Crystallography Open Database", "space_group": "C2/c", "cell": {"a": 6.064, "b": 15.383, "c": 8.713, "beta": 106.87}, "sites": [["Ba", "4e", 0, 0.0771, 0.25], ["Zr", "8f", 0.1813, 0.3443, 0.1013], ["F", "4e", 0, 0.299, 0.25], ["F", "4e", 0, 0.805, 0.25], ["F", "8f", 0.099, 0.362, 0.57], ["F", "8f", 0.152, 0.204, 0.069], ["F", "8f", 0.183, 0.053, 0.983], ["F", "8f", 0.224, 0.438, 0.257]]}}, "values": {"formation_energy_eV_per_atom": -4.11, "energy_above_hull_meV_per_atom": 14, "cohesive_energy_eV_per_atom": 5.82, "band_gap_eV": 6.79, "gap_is_direct": false, "least_direct_gap_eV": 6.8, "density_g_per_cm3": 4.24, "volume_Å3_per_atom": 15.37, "magnetic_order": "none", "dimensions_of_bonding": 3, "is_polar": false, "nearest_neighbours_Å": {"Zr–F": 1.97, "Ba–F": 2.69}, "neighbours": {"Ba": "10 F at 2.69 to 2.95 Å [1 more F at 3.58 Å]", "Zr": "7 F at 1.97 to 2.18 Å", "F1 and F2": "2 Zr at 2.11 to 2.12 Å (140° apart)", "F3 and F6": "1 Zr at 1.97 to 1.98 Å and 1 Ba at 2.69 Å", "F4": "2 Zr at 2.15 and 2.18 Å (113° apart) and 1 Ba at 2.95 Å", "F5": "1 Zr at 2.01 Å and 2 Ba at 2.78 and 2.93 Å"}, "shortest_distances_of_other_pairs_Å": {"Zr–Zr": 3.61}, "lowest_mixture_of_other_formulas": [{"formula": "BaZrF6", "space_group": "P2_1/c", "share_of_atoms": 0.615, "formation_energy_eV_per_atom": -4.173, "structure_is_from": "the Materials Project"}, {"formula": "ZrF4", "space_group": "P2_1/c", "share_of_atoms": 0.385, "formation_energy_eV_per_atom": -4.045, "structure_is_from": "the Materials Project"}], "energy_above_that_mixture_meV_per_atom": 14}, "measured": ["Measured at an unlisted temperature: a = 6.064 Å, b = 15.383 Å, c = 8.713 Å and β = 106.87° (Laval et al., Journal of Solid State Chemistry 72, 181, 1988; COD 1530254). The relaxed volume is 2.8% larger. In the measured cell, the relaxed fractional coordinates put every atom within 0.15 Å of its measured place.", "Measured on BaZr2F10 (β): density 4.35 g/cm³.", "Measured: volume 14.96 Å³/atom (diffraction)."], "notes_on_the_results": {"notes": ["DFT reaches this structure both by itself and after a learned potential has taken the relaxation's first steps. No distortion of lower symmetry was looked for, except any that an order of spins or orbitals brings, so the crystal may be unstable against one.", "Through its 10 F, Ba shares edges with 2 Ba and 4 Zr, and corners with 4 Zr. Through its 7 F, Zr shares edges with 2 Ba and 1 Zr, and corners with 2 Ba and 2 Zr.", "The relaxed crystal is itself among the listed phases, one from the Materials Project, and the Materials Project or the COD lists a sample in its space group.", "No moments survive from a start with parallel spins.", "The band gap is indirect, from a point near k = (0.39, 0, 0) to Γ. The least direct gap lies at Γ. Here k is in the reciprocal axes of the conventional cell."]}, "run_times": {"relaxation_and_ground_state": ["r²SCAN single point, 2 runs (26 atoms, 24 k-points, spin-polarised): 29 to 30 s each on 4 vCPUs (AMD EPYC).", "r²SCAN single point (26 atoms, 96 k-points): 12 s on 16 vCPUs (Intel Xeon).", "r²SCAN relaxation, 2 runs (26 atoms, 6 steps): 11 s (24 k-points) and 12 s (20 k-points) on 16 vCPUs (AMD EPYC).", "r²SCAN single point with band energies, 2 runs (26 atoms, 24 k-points): 7 s (bands at 23 k-points) and 16 s (bands at 69 k-points) on 16 vCPUs (AMD EPYC).", "Together these used 19 vCPU-minutes."]}}